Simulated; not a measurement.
{"material": "amorphous In₆₀Sn₃₀Zn₁₀ oxide", "nominal_atomic_percent": {"In": 23.08, "O": 61.54, "Sn": 11.54, "Zn": 3.85}, "how_its_cells_were_made": "The learned potential PET-MAD-S 1.6 cooled 6 melts of about 104 atoms (starting temperature 3700 to 4000 K) at 81 to 260 K/ps, with its pressure corrected to DFT's, to 45% of their starting temperature, and then to 300 K in a few ps. VASP, in r²SCAN+rVV10 without spin, then relaxed each glass's atoms and volume at 0 K. Springs kept the hot anions from pairing. So fast a quench leaves more disorder than a real glass has, and the composition may really crystallise or unmix.", "cell": "Number 2 of 6. One cell's values scatter about the glass's.", "atoms_in_the_cell": {"In": 24, "O": 64, "Sn": 12, "Zn": 4}, "structure": {"method": "A learned potential's quench, last relaxed in r²SCAN+rVV10 by our DFT code.", "cubic_cell_side_angstrom": 11.091, "positions_angstrom": {"In": [[1.94, 9.87, 2.74], [9.24, 6.37, 2.67], [10.91, 3.64, 7.06], [9.04, 8.71, 8.62], [5.31, 2.59, 10.43], [5.84, 4.5, 1.73], [0.63, 5.47, 4.57], [6.47, 7.54, 3.24], [4.03, 0.54, 7.6], [8.51, 3.16, 10.14], [10.43, 0.56, 8.38], [2.16, 5.86, 7.79], [8.19, 2.02, 2.15], [7.54, 7.8, 0.25], [10.84, 8.82, 5.74], [6.8, 5.76, 8.82], [2.69, 10.89, 10.42], [2.85, 3.39, 5.85], [4.06, 7.61, 0.17], [7.91, 10.46, 5.78], [11.0, 1.46, 4.47], [5.54, 10.56, 1.25], [1.94, 2.99, 9.88], [10.87, 1.28, 0.47]], "O": [[9.09, 6.62, 8.17], [3.57, 1.62, 9.56], [6.78, 6.37, 6.86], [9.0, 2.22, 4.2], [7.82, 5.98, 4.33], [1.71, 0.85, 3.51], [4.93, 0.68, 2.92], [8.2, 5.31, 10.3], [1.79, 5.01, 2.76], [0.71, 6.75, 9.17], [10.23, 4.61, 3.19], [4.97, 6.22, 3.86], [8.46, 8.31, 2.32], [1.33, 9.58, 4.76], [6.99, 2.18, 8.8], [6.02, 0.65, 10.79], [1.86, 3.64, 7.92], [10.78, 1.56, 6.66], [6.65, 9.2, 4.52], [4.3, 3.0, 1.15], [1.0, 4.61, 10.69], [2.45, 7.89, 1.61], [7.68, 9.49, 10.01], [8.5, 10.87, 7.75], [10.61, 6.16, 0.99], [6.38, 3.76, 5.78], [3.21, 7.42, 9.19], [7.25, 6.15, 1.68], [4.29, 5.84, 1.22], [10.14, 0.81, 2.3], [6.38, 0.7, 5.35], [5.91, 7.41, 9.75], [10.21, 7.07, 4.69], [7.04, 3.08, 0.57], [9.7, 10.47, 4.62], [3.69, 10.57, 5.84], [3.77, 2.98, 3.97], [5.8, 8.5, 1.44], [9.14, 4.51, 6.19], [4.51, 8.01, 6.68], [9.81, 3.1, 0.86], [0.91, 3.32, 5.08], [1.59, 7.98, 6.9], [3.87, 9.07, 3.69], [1.46, 2.5, 1.21], [9.58, 7.79, 10.51], [7.62, 11.05, 2.08], [11.08, 9.31, 2.08], [3.05, 0.05, 1.33], [5.36, 4.28, 9.12], [4.37, 9.54, 10.51], [5.72, 10.44, 8.1], [0.45, 5.58, 6.62], [4.37, 2.26, 6.67], [1.18, 9.37, 10.6], [10.89, 9.6, 8.0], [9.18, 1.02, 10.09], [6.8, 3.32, 3.18], [2.87, 10.06, 8.4], [0.89, 1.07, 9.83], [3.61, 5.21, 6.48], [10.1, 3.9, 9.0], [2.27, 6.94, 4.53], [8.8, 8.56, 6.44]], "Sn": [[9.32, 10.09, 2.65], [5.12, 10.51, 4.46], [8.71, 6.51, 6.16], [3.2, 6.44, 2.85], [10.17, 5.83, 9.86], [4.74, 8.72, 8.58], [7.25, 0.21, 9.3], [8.03, 3.89, 4.69], [2.94, 8.63, 5.53], [3.11, 1.88, 2.41], [1.42, 8.6, 8.8], [0.37, 4.31, 1.49]], "Zn": [[5.5, 2.39, 4.65], [5.84, 3.25, 7.52], [0.27, 8.02, 0.65], [5.17, 6.08, 5.85]]}}, "density": {"method": "The volume that VASP's r²SCAN+rVV10 gave after the learned potential's quench.", "known_error": "It was 4% from the measured density (root mean square) in 45 oxide glasses and dense films.", "g_per_cm3": 6.65}, "thermal_conductivity": {"method": "Calculated by the harmonic theory of Allen and Feldman, in r²SCAN+rVV10 without spin, by our plane-wave PAW DFT code. That relaxed the cell's atoms again at its volume, to 0.003 eV/Å, and found its force constants by perturbation theory, at 500 eV and Γ. They were interpolated to 4×4×4 wavevectors, with the long-ranged forces of the Born charges. A mode's diffusivity sums its couplings to the others by the heat flux, and we gave that sum's delta function a Gaussian's standard deviation of 0.98 meV, which is four spacings of the lower half of the modes. The modes have Bose–Einstein statistics, and the structure is frozen at every temperature. Anharmonicity, the long free paths of sound waves, any electrons' heat and a film's interfaces are left out.", "known_error": "It usually reads low, and it failed its check on films. For about 55 bulk oxide glasses at room temperature, it gave a median 0.8 of the measured value, and 0.65 to 1.1 for eight in ten. About a quarter of those were measured as diffusivities, which we multiplied by our own heat capacities. For 19 oxide and nitride films the median was 0.8 too, but that range was 0.5 to 1.6, and it predicted the changes between one laboratory's films no better than assuming none. In–Zn and In–Ga–Zn oxides read 0.45 to 0.75, and no oxide of Hf or Zr could be checked. Other temperatures are nearly unchecked, and the cold values can be much lower still, as Si₃N₄'s was at 100 K.", "cautions": ["Some of these results are doubtful; see the notes after them."], "at_300_k_w_per_m_k": 0.79, "along_x_y_and_z_at_300_k_w_per_m_k": [0.786, 0.779, 0.805], "by_temperature_w_per_m_k": {"100 K": 0.442, "150 K": 0.581, "200 K": 0.677, "250 K": 0.744, "300 K": 0.79, "400 K": 0.845, "500 K": 0.875, "600 K": 0.893}, "notes_on_the_results": {"cautions": ["In this cell, some interpolated modes away from Γ are imaginary, and are left out."]}}, "dielectric_response": {"method": "Perturbation theory in r²SCAN+rVV10 by our DFT code, on a shifted 2×2×2 mesh, with the ions' part from the harmonic modes at Γ. One soft mode can dominate that part in a cell.", "known_error": "These weren't themselves checked against measurements. In 356 oxide cells both constants were a median 2% above those of a method in VASP, whose static constant erred by about 25% against measured oxides. That one was 1.6 to 1.8 times too high for five of nine films with much La or Zr, and only 0.4 to 0.6 of the four highest measured constants, those of Nb₂O₅, SrTa₂O₆, LaLuO₃ and a bismuth borate.", "electronic_dielectric_constant": 4.45, "static_dielectric_constant": 17.1, "mean_born_charges_e": {"In": 3.28, "O": -2.12, "Sn": 3.98, "Zn": 2.28}}, "notes_on_the_results": {"remarks": ["2 of the 6 melts showed Bragg peaks at first, and ended amorphous only when cooled again, faster."]}, "run_times": ["r²SCAN+rVV10 relaxation, perturbation theory with a field and Allen–Feldman sums in our DFT code (104 atoms): 778 s on 16 vCPUs (AMD EPYC)."]}